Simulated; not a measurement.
{"formula": "K2GeF6", "space_group": "P-3m1", "property": "point defect", "of": {"defect": "Ga on Ge's site"}, "method": {"name": "DD-RSH-CAM supercell at one k-point, with the atoms held where r²SCAN left them after a search in PBEsol, and corrected for its size", "program": "VASP 6.6.1, with our DFT code for the band gap and the permittivities, and pydefect 0.10.1 for the correction", "known_error": "Four deep acceptors' levels were 0.4 to 1.2 eV deeper than measured."}, "notes": ["Charges from +1 to −1 were calculated, in a supercell of 54 atoms whose images lie 9.7 Å apart. There, at one mean-value k-point, away from Γ, VASP relaxed twelve defect structures with PBEsol, and then, with r²SCAN, the best at each charge that the defect held. A relaxation stops, often at its first step in the second functional, once it is predicted to gain under 4 meV more in the first or 8 meV in the second, and that gain is counted. One that runs out of steps may have up to 50 meV left. The size correction (after Kumagai and Oba) uses a static permittivity of 5.7 to 7.5 by axis.", "No charge more negative than −1 was calculated, so any level at which this Ga takes electrons into its own s shell is missing. Only the nearest neighbours are listed, so longer bonds may be left out.", "In our tests on seven alkali halides, DD-RSH-CAM's gap was within 0.45 eV of the measured one in five, and 0.8 and 1.3 eV too wide in the two fluorides. So this gap may be too wide, and levels may lie nearer one edge or both than is given.", "The remaining notes are on the crystal's structure and ground state.", "The gap of a halide in r²SCAN is typically 25 to 35% too narrow, by our tests."], "caution": "Some of these results are doubtful; see the notes after them.", "structure": {"cell": {"a": 5.61, "c": 4.614}, "sites": [["K", "2d", "1/3", "2/3", 0.2991], ["Ge", "1a", 0, 0, 0], ["F", "6i", 0.1539, 0.8461, 0.7805]], "relaxed_in": "r²SCAN", "starting_structure": "a measured one from the Crystallography Open Database"}, "values": {"host_band_gap_eV": 13.48, "stable_charges": [0, -1], "further_charges_may_be_stable": true, "transition_levels": [{"charges": "0/-1", "above_valence_band_eV": 5.02, "below_conduction_band_eV": 8.45}]}, "ground_state": {"method": "r²SCAN", "program": "our DFT code", "energy_above_hull_meV_per_atom": 0, "magnetic_order": "none"}, "notes_on_the_results": {"notes": ["VASP then ran DD-RSH-CAM on three of the defect's structures and on the perfect cell, with the atoms held. Those are the states that were stable in r²SCAN or might become so, and the hybrid hasn't tested any other charge. The valence-band top is the perfect cell's highest level, moved by r²SCAN's step from its k-point to the true top, and the gap of 13.5 eV is DD-RSH-CAM's by our DFT code. DD-RSH-CAM's share of exact exchange falls from 100% at short range to 49% at long range, which is the inverse of the crystal's electronic permittivity, and is half way between at 0.3 Å.", "As the Fermi level rises through the gap, the defect's charge goes from 0 to −1. (0/−1) lies 5.02 eV above the valence-band top and 8.45 eV below the conduction-band bottom. No positive state was found to be stable in the gap (but no starting structure put a second hole into the first one's distortion).", "Counting from the valence-band top, the study from r²SCAN's energies, in HSE06's gap of 8.7 eV, has (0/−1) at 3.46 eV. That puts (0/−1) 5.28 eV below HSE06's conduction-band bottom. That study's energy at a charge of 0 isn't plain r²SCAN's, whose self-interaction tends to spread a carrier. The trapped hole's energy is taken from its orbital, as calculated in the same structure without that carrier.", "At a charge of −1, it has 6 F at 1.90 Å, where Ge had 6 F at 1.81 Å. At a charge of 0, with one unpaired electron and 96% of the atoms' spin on two F, it has 6 F at 1.84 to 1.99 Å, where Ge had 6 F at 1.81 Å.", "At a charge of 0, DD-RSH-CAM leaves a force of 1.0 eV/Å, net of any in the perfect cell, on an atom, so that state might gain up to some tenths of an eV by relaxing. With self-interaction taken out, the study in r²SCAN traps a hole 3.46 eV from the valence-band top, at a charge of 0. Methods can differ by half an eV or more on such a carrier, even on one structure."]}, "run_times": {"this_property": ["Our DFT code, r²SCAN DFPT permittivity and Born charges with their ground state (9 atoms, 80 k-points, further k-points of its own for the field's response): 13 s on 4 vCPUs (AMD EPYC).", "Our DFT code, RPA@r²SCAN dielectric matrix at one q-point with its ground state (9 atoms, 9 k-points, 1,129 empty bands, 150 eV screening cutoff): 15 s on 16 vCPUs (AMD EPYC).", "Our DFT code, DD-RSH-CAM single point (9 atoms, 48 k-points): 17 s on 16 vCPUs (AMD EPYC).", "Our DFT code, DD-RSH-CAM's screened stand-in single point with band energies (9 atoms, 48 k-points, bands at 2 k-points): 20 s on 16 vCPUs (AMD EPYC).", "Our DFT code, r²SCAN single point (9 atoms, 80 k-points): 5 s on 4 vCPUs (AMD EPYC).", "Our DFT code, HSE06 single point with band energies (9 atoms, 48 k-points, bands at 2 k-points): 18 s on 16 vCPUs (AMD EPYC).", "Our DFT code, r²SCAN single point with band energies (9 atoms, 175 k-points, bands at 4 k-points): 7 s on 4 vCPUs (AMD EPYC).", "Our DFT code, r²SCAN DFPT Γ-point phonons, permittivity and Born charges with their ground state (9 atoms, 80 k-points, further k-points of its own for the field's response): 13 s on 16 vCPUs (AMD EPYC).", "pydefect, finite-size charge corrections, 20 runs: 2 to 3 s each on 4 vCPUs, summing to 43 s.", "Its runs, timed or not, include those on the perfect crystal, and the semilocal search for the defect's structures."]}}